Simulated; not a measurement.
{"formula": "La2AlSb4", "space_group": "P-4m2", "property": "surface energy and work function", "of": {"face": "(1 1 1)", "termination": "half a plane of Al, with La at 0.70 Å beneath it as cut"}, "method": {"name": "r²SCAN+rVV10 on a slab", "program": "dft", "known_error": "In our r²SCAN tests, work functions were 0.2 eV too low on average and up to 0.7 (37 faces of 16 crystals), and five elements' mean surface energies within 21% of measurement; compounds' are untested."}, "notes": ["The surface stress is rough: in our test on one face of a metal, it went from 0.8 to 1.9 N/m with the mesh and the thickness.", "The cut leaves half of one plane on each side, and a face that ends in a whole plane can have very different values.", "The cut breaks 11.6 La–Sb (3.33 to 3.34 Å), 2.9 Al–Sb (2.71 Å), 2.9 La–Al (3.57 Å) and 2.9 Sb–Sb (3.10 Å) bonds per nm², for the two new faces together.", "The slab is bare and stoichiometric. A learned potential (PET-OMat) chose its cut and starting positions, from which r²SCAN+rVV10 relaxed it, with its middle held. A reconstruction may have been missed, and no other thickness was tried.", "The values leave out spin–orbit coupling."], "caution": "Some of these results are doubtful; see the notes after them.", "values": {"surface_energy_J_per_m2": 0.83, "work_function_eV": 3.5, "tensile_surface_stress_averaged_over_directions_N_per_m": 0.6, "outer_atoms_move_out_from_slab_middle_A": {"Al": -2.8}}, "structure": {"cell": {"a": 4.389, "c": 10.658}, "sites": [["La", "2g", 0, 0.5, 0.2639], ["Al", "1a", 0, 0, 0], ["Sb", "1c", 0.5, 0.5, 0.5], ["Sb", "1d", 0, 0, 0.5], ["Sb", "2g", 0, 0.5, 0.8505]], "relaxed_in": "r²SCAN+rVV10", "starting_structure": "a calculated one from the Alexandria database", "slab": {"atoms": 56, "thickness_A": 11.9, "surface_cell": {"a": 6.21, "b": 22.2, "gamma": 90.0}}}, "ground_state": {"method": "r²SCAN+rVV10", "program": "dft", "energy_above_hull_meV_per_atom": 31, "magnetic_order": "none"}, "notes_on_the_results": {"notes": ["Relaxing forms new Al–Sb bonds of 2.81 Å in place of severed ones.", "It moves Al atoms by up to 2.9 Å, so the values are of a face that has rearranged, and may no longer end as it was cut.", "Another cut of this face gives 0.83 J/m², as the mean of its two sides.", "Another cut of this face gives 0.8 J/m², as the mean of its two sides."]}, "run_times": {"this_property": ["The learned potential PET-OMat, first guess at the structure, which DFT may not use (7 atoms): 28 s on 4 vCPUs (AMD EPYC).", "The learned potential PET-OMat, screening and relaxations of candidate slabs, 3 runs (at most 112 atoms): from 25 s (1 face) to 2.8 min (12 faces) on 16 vCPUs, summing to 4.1 min.", "r²SCAN+rVV10 relaxation in a fixed cell, 6 runs (cell with vacuum): from 47 s (28 atoms, 36 k-points, 4 steps) to 4.8 min (56 atoms, 18 k-points, 6 steps) on 16 vCPUs, summing to 17 min.", "r²SCAN+rVV10 single point, 12 runs: from 23 s (7 atoms, 1,170 k-points) to 3.6 min (56 atoms, 25 k-points, cell with vacuum) on 16 vCPUs, summing to 15 min.", "Together these used 9.6 vCPU-hours.", "These runs were for 6 cuts of its faces together."]}}